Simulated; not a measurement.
{"step": "Ru(CH2CHCH2)2* + O* → Ru(CH2CHCH2)(CH2CCH2)* + OH*", "face": "Ru(0001)", "about": "Part of a network of reactions for the thermal atomic layer deposition of Ru on itself. The slab was cut from the crystal at rev-vdW-DF2's lattice (a = 2.711, c = 4.276 Å), and is 6.4 Å thick, with its lowest 50% of atoms held. In rev-vdW-DF2's tests of this slab with Cl, CO and an adatom, a finer k-mesh than the energies' moved an energy of adsorption by up to 0.01 eV (0.5%), a wider cell (where the site was the same) by 0.01 eV (0.6%), and more held layers by 0.07 eV (3.3%), where the percentages are of those energies' mean size.", "method": "Plane-wave PAW DFT in our DFT code. rev-vdW-DF2 made the structures and vibrations, from starts that learned potentials proposed, and r²SCAN+rVV10, optB88-vdW and RPBE are single points on those structures. optB88-vdW is close kin to rev-vdW-DF2, so their agreement shows little, and RPBE has no dispersion, so it binds large fragments too weakly. A star marks what is adsorbed. Each fragment is alone in its cell on a clean face, where a film that grows is crowded and rough. Energies are electronic, with no zero-point energy unless they say so. The slab is Ru64, with its lowest 32 atoms held, in a cell of 1.02 nm² by 25 Å, with a dipole correction. Its k-mesh is 2×2 shifted for structures and 3×3 shifted for energies, which are extrapolated from a Gaussian smearing of 0.2 eV. Each energy had a search for lower electronic states. rev-vdW-DF2's also tested for a magnet, and the other methods have spin only where it found one. Wavenumbers are with the slab held still, so by the reduced mass the stretch of a bond to one of its atoms is too low, by up to about half where that atom is much the lighter. Reactants and products are each at their lowest found, and apart, from runs that aren't among those timed here. Atoms count as bonded within 1.22 times the sum of their covalent radii plus 0.1 Å, and hollows of different stacking aren't told apart.", "search": "The learned potential PET-MAD began 18 scans and 40 guesses with the bonds half made, and refined the lowest, which it also tried at 24 other places. Another learned potential climbed from 32 copies of the lowest tops. A second search began from a low pose of Ru(CH2CHCH2)2* that DFT had relaxed. DFT tried 4 of the lowest paths, and a lower one may exist. Moves between sites and conformers are taken to be faster than the step. One calculator jumped between all these structures, which is the likely cause of any warning on its trajectory's energy.", "known_errors": ["Against 15 barriers of small molecules on Ru, Rh, Ir and NiAl, derived from measurements (three are those of functionals that match molecular beams, one of them RPBE), the mean absolute error was 0.41 eV (46% of the mean size) in rev-vdW-DF2, 0.50 (55%) in r²SCAN+rVV10, 0.35 (39%) in optB88-vdW and 0.16 (18%) in RPBE. On average rev-vdW-DF2 put the 7 from the gas 0.56 eV (77%) too low, the 5 splittings on the surface 0.29 eV (31%) too low and the 3 recombinations 0.28 eV (22%) too high. In rev-vdW-DF2, 29 differences between them of over 0.2 eV (0.87 on average) were 58% off, and 86% had the right sign. So rev-vdW-DF2 missed our pass mark (0.2 eV and 25%, with differences under 50% off and 85% right in sign). RPBE met it. Trends between faces are barely tested. No measured case had a halogen, a precursor or a large ligand, or was on Mo or a silicide.", "In all 26 whole reactions that were checked against tabulated enthalpies (of metal halides, carbonyls and RuO₄), all four methods put the way from the gaseous precursor to the film too far uphill, by a mean 1.6 to 1.9 eV a molecule (47% to 57% of the mean size). Their spread doesn't show this error, and how it's shared among the steps is unknown.", "A random 162 steps were searched again on PET-MAD alone, about three times as hard and from another seed. In rev-vdW-DF2 its top was over 0.1 eV lower (about 14% of a typical barrier) in 24, and that much higher in 11. Only 10 of the lower ones were converged saddles that lead to the products, and those were at most 0.5 eV lower.", "As a test of the program alone, VASP made r²SCAN+rVV10 single points on the same structures for 1099 steps of smaller fragments without spin. Its barriers differed from our DFT code's by a mean 0.004 eV (0.6% of their mean size), and by at most 0.03."], "outcome": "The top is a saddle that was converged on DFT's forces, with a negative curvature along its mode. DFT relaxations from its two sides gave the structures before and after it. Those could stop at 0.05 eV/Å, so either may be a shelf and no true minimum.", "top_above_the_reactants_eV": {"rev-vdW-DF2": 1.9, "r²SCAN+rVV10": 2.13, "optB88-vdW": 1.9, "RPBE": 1.63, "range": "0.50 eV, 26% of their mean size (0.23 eV without RPBE)"}, "reaction_energy_eV": {"rev-vdW-DF2": 0.32, "r²SCAN+rVV10": 0.36, "optB88-vdW": 0.37, "RPBE": 0.35, "range": "0.05 eV, 14% of their mean size (0.05 eV without RPBE)", "signs": "agree"}, "rates": {"about": "By transition-state theory, at kT/h over the highest in free energy of the top and the two sides, with no tunnelling, diffusion or count of equivalent paths. Where two fragments meet, a constant is per site, and is to be multiplied by both coverages. The adsorbate's atoms vibrate harmonically on a rigid slab, with imaginary modes and those under 50 cm⁻¹ raised to that, which understates the entropy of what is loosely bound.", "°C": [200, 300, 400], "forward": {"rev-vdW-DF2_zero_point_change_to_the_top_eV": -0.15, "rev-vdW-DF2_prefactor_over_the_top_at_300_°C_per_s": "1.9e+13", "log10_rate_constant_per_s": {"rev-vdW-DF2": [-5.5, -2.1, 0.2], "r²SCAN+rVV10": [-8.0, -4.2, -1.5], "optB88-vdW": [-5.5, -2.1, 0.2], "RPBE": [-2.6, 0.3, 2.3], "range": [5.4, 4.5, 3.8], "range_without_RPBE": [2.5, 2.1, 1.7]}}, "backward": {"rev-vdW-DF2_zero_point_change_to_the_top_eV": -0.1, "rev-vdW-DF2_prefactor_over_the_top_at_300_°C_per_s": "1.1e+13", "log10_rate_constant_per_s": {"rev-vdW-DF2": [-2.7, 0.1, 2.0], "r²SCAN+rVV10": [-4.7, -1.6, 0.6], "optB88-vdW": [-2.1, 0.6, 2.4], "RPBE": [0.6, 2.8, 4.3], "range": [5.3, 4.4, 3.7], "range_without_RPBE": [2.6, 2.2, 1.8]}}}, "in_rev-vdW-DF2": {"apart": {"Ru(CH2CHCH2)2*": "Ru to 4 Ru; C to 3 Ru; C to 1 Ru (×4)", "O*": "O to 3 Ru", "Ru(CH2CHCH2)(CH2CCH2)*": "Ru to 3 Ru; C to 3 Ru; C to 1 Ru (×2); C to 2 Ru (×2)", "OH*": "O to 3 Ru"}, "along_the_path": {"before": {"eV_against_the_top_on_the_structures_mesh": -1.17, "parting_C13–H14_Å": 1.09, "forming_H14–O18_Å": 2.26, "bonded": "Ru to 4 Ru; C to 1 Ru (×2); H to 1 Ru (×2); C to 3 Ru; O to 3 Ru"}, "top": {"eV_against_the_top_on_the_structures_mesh": 0.0, "parting_C13–H14_Å": 1.4, "forming_H14–O18_Å": 1.24, "bonded": "Ru to 3 Ru; C to 1 Ru (×2); H to 1 Ru; C to 3 Ru; O to 2 Ru"}, "after": {"eV_against_the_top_on_the_structures_mesh": -0.85, "parting_C13–H14_Å": 3.33, "forming_H14–O18_Å": 0.97, "bonded": "Ru to 3 Ru; C to 1 Ru (×2); H to 1 Ru; C to 3 Ru; O to 3 Ru"}}, "at_the_top": {"bonds_to_the_slab_Å": {"Ru1–Ru(s)": [2.44, 2.61, 2.88], "C7–Ru(s)": [2.39], "H8–Ru(s)": [1.98], "C13–Ru(s)": [2.08], "C15–Ru(s)": [2.19, 2.39, 2.52], "O18–Ru(s)": [2.08, 2.08]}, "own_bonds_Å": {"Ru1–C2": 2.25, "Ru1–C5": 2.14, "C2–C5": 1.4, "Ru1–C7": 2.25, "C5–C7": 1.45, "C7–H8": 1.15, "Ru1–C10": 2.1, "Ru1–C13": 2.33, "C10–C13": 1.43, "C13–H14": 1.4, "C13–C15": 1.47, "C15–H16": 1.14, "H14–O18": 1.24}, "bader_charge_e": -1.03, "bader_charges_e": {"Ru1": 0.41, "C2": -0.1, "C5": -0.09, "C7": -0.25, "C10": -0.12, "C13": -0.36, "C15": -0.27, "O18": -0.94}, "work_function_eV": {"clean": 5.3, "with_it": 4.16}, "d_band_centre_of_the_bonded_atoms_when_clean_eV": -1.46, "largest_move_of_a_slab_atom_Å": 0.14, "wavenumbers_cm-1": "1489i 73 78 90 134 152 164 170 193 251 271 296 304 329 372 390 430 449 484 497 513 641 682 698 717 860 868 899 914 928 971 1000 1004 1041 1053 1106 1176 1201 1220 1255 1307 1323 1375 1405 1471 2399 2518 2780 2947 2980 3030 3039 3043 3101", "structure_Å": "Ru1 0.00 0.00 2.05; C2 -1.45 -1.13 3.34; H3 -2.10 -1.62 2.62; H4 -1.96 -0.59 4.14; C5 -0.12 -1.55 3.52; H6 0.42 -1.34 4.44; C7 0.58 -2.15 2.41; H8 0.03 -3.06 1.98; H9 1.63 -2.37 2.58; C10 -0.34 1.59 3.39; H11 0.39 1.57 4.21; H12 -1.39 1.61 3.72; C13 0.00 2.32 2.21; H14 -1.18 3.03 1.94; C15 1.28 2.95 1.82; H16 1.32 4.07 2.04; H17 2.21 2.48 2.22; O18 -2.23 3.56 1.57; Ru(s) 1.61 -0.22 0.01; Ru(s) 0.13 2.15 0.14; Ru(s) -1.34 -0.23 0.03; Ru(s) 0.13 -2.49 0.08; Ru(s) 2.87 2.18 0.02; Ru(s) 1.49 4.52 0.03; Ru(s) -1.28 4.53 -0.01; Ru(s) -2.60 2.23 0.02"}}, "run_times": ["a search for a fragment's poses with the learned potential PET-MAD (81 atoms): 751 s on 16 vCPUs (AMD EPYC).", "a search for a step's saddles with the learned potential PET-MAD, 2 runs (82 atoms): 793 to 2,024 s each on 16 vCPUs (Intel Xeon).", "rev-vdW-DF2 search for a saddle and its ends in our DFT code, with the learned potential PET-MAD choosing the steps, 3 runs (82 atoms): 469 to 1,863 s each on 16 vCPUs (AMD EPYC, Intel Xeon).", "rev-vdW-DF2 relaxation of a slab in our DFT code (64 atoms): 29 s on 16 vCPUs (AMD EPYC).", "rev-vdW-DF2 single point on a slab in our DFT code, with a search for lower electronic states, 3 runs (64 to 82 atoms): 18 to 597 s each on 16 vCPUs (AMD EPYC, Intel Xeon).", "r²SCAN+rVV10 single point on a slab in our DFT code, with a search for lower electronic states, 2 runs (64 to 82 atoms): 115 to 154 s each on 16 vCPUs (AMD EPYC).", "optB88-vdW single point on a slab in our DFT code, with a search for lower electronic states, 2 runs (64 to 82 atoms): 35 to 84 s each on 16 vCPUs (AMD EPYC).", "RPBE single point on a slab in our DFT code, with a search for lower electronic states, 2 runs (64 to 82 atoms): 31 to 132 s each on 16 vCPUs (AMD EPYC, Intel Xeon).", "searches for saddles and their ends with a learned potential, and not DFT (82 atoms): 17 s on one shared H100.", "rev-vdW-DF2 force constants of an adsorbate by finite differences in our DFT code, 3 runs (82 atoms): 542 to 619 s each on 16 vCPUs (AMD EPYC)."]}